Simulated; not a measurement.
{"material": "amorphous SiO₂/largely crystalline HfO₂ with an oxide layer of 50% Ba and 50% Dy", "family": "dipole layers between amorphous silica and largely crystalline hafnia", "design": {"dopant": "Dy", "codopant": "Ba", "share": 50}, "added_cations_1e14_per_cm2": {"Ba": 3.63, "Dy": 3.63}, "method": "Learned potentials made this structure. NEP89 quenched the two films, and PET-MAD relaxed them, and then, with every mass set to 25 u, melted the middle of the stack at 5000 K, held it at 3200 K for 4.5 ps, cooled it to 1400 K in 9 ps and then to 100 K, and relaxed it. r²SCAN in our DFT code at 500 eV (PAW, Γ point, dipole correction) then relaxed it for up to 12 steps, towards 0.12 eV/Å. Atoms tagged 0 stayed where the potentials put them, and those tagged 2 moved as one body. The undoped stacks' and crystalline oxides' values were calculated beforehand in our DFT code, with the same PAW files. A threshold shift is the vacuum step of a blank, which is the same stack with a layer of HfO₂, less this stack's. The learned potential is poor for open 4f shells, so it melted Y in place of Dy, and only the DFT relaxation tells the two apart. There Dy is trivalent, with its 4f electrons held in the core, so their levels are left out of the gap.", "check_against_measurements": "This method missed its check: for six elements, differences between mean shifts were 0.32 V off, where 0.25 was allowed and predicting no change gives 0.44. That supports a large change's direction, and not its size. The other quantities are unchecked. No measured shift was compared for Ba. Measured with Dy alone, in other stacks: about −0.25 V from a 1 nm cap, of which an unknown share reached the interface (Van Elshocht et al., Journal of Vacuum Science and Technology B 27, 209, 2009).", "limits": "There is no silicon channel, gate metal or fixed charge, and the layer was put at the interface by hand. The potentials have no explicit long-range electrostatics. PET-MAD's energies favour large dipoles more than r²SCAN's do, so it probably exaggerates differences between layers. The slab's free faces can set its gap. The melt's height is fixed by an assumed volume for each oxide, which the added thickness mostly repeats.", "note": "This is one small glass. Its step scatters from glass to glass by 0.6 to 1.2 V, depending on the layer, so only the mean of many is a prediction. A state's shares are as our DFT code divides it among the atoms, and another division would give other shares.", "caution": "Some of these results are doubtful; see the notes after them.", "zero_of_the_shifts": "The blank only adds HfO₂ to HfO₂, which should shift nothing, yet its vacuum step lies 0.26 ± 0.05 V from that of the stack with no layer, for an unknown cause. So the zero of these shifts is unsure by about that much, and those from the blank were mostly more negative than the measured ones.", "threshold_shift_of_all_cells_V": {"mean": -0.98, "standard_error": 0.08, "cells": 128, "mean_from_the_stack_with_no_layer": -0.715}, "r2SCAN": {"vacuum_step_hafnia_less_silica_eV": -1.557, "slab_gap_eV": 3.491, "highest_filled_state_shares": {"O": 0.93, "Si": 0.03, "Hf": 0.0, "Dy": 0.0, "Ba": 0.04}, "lowest_empty_state_shares": {"O": 0.41, "Si": 0.0, "Hf": 0.58, "Dy": 0.0, "Ba": 0.0}, "threshold_shift_V": -0.031, "largest_force_left_eV_per_angstrom": 0.062, "dopants": {"Ba": {"effective_coordination_number": 6.14, "oxygen_bond_angstrom": 2.743, "share_of_its_oxygens_on_Si": 0.68, "share_of_its_oxygens_on_Hf": 0.41}, "Dy": {"effective_coordination_number": 5.13, "oxygen_bond_angstrom": 2.23, "share_of_its_oxygens_on_Si": 0.63, "share_of_its_oxygens_on_Hf": 0.42}}, "Si_O_Si_bridges": 40, "oxygens_on_one_Si": 16, "O_O_bonds": 0}, "structure_from_the_learned_potentials": {"cell_angstrom": [10.5, 10.5, 29.0], "elements": "O Si O O Si O O O O O O O Si Si O O Si Si O O Si O O O O O O Si Si O Si Si O Si Si Si O Si O O O Si Si O O O O O Si Si O O Si Si O O O O O O Si O O O O Si O O O O Si O O O O Hf O O Hf O O O O O O O Hf O O O O O O Hf O O O O Hf O O O Hf Hf O O Hf Hf O O O O O O O O Hf O Hf O Hf Hf O Hf O Hf O Hf O Hf Hf O Hf O O Hf O Hf Hf O O Hf O Hf O Dy O Ba O Ba O O Dy O O O Dy O O Dy Ba Ba", "tags": "111010100010011100000100100111111011000101011111000100100001010010110010122222112211112221212122112212111122211111121222122221212111212122211211111111111111111111", "positions_angstrom": [[0.762, 3.2, 12.06], [2.434, 6.623, 10.929], [10.093, 0.832, 11.127], [10.174, 3.996, 5.097], [6.119, 3.902, 11.433], [6.128, 1.006, 5.574], [5.704, 1.417, 10.074], [4.032, 7.667, 8.198], [0.287, 7.834, 7.412], [8.171, 8.088, 7.762], [5.232, 0.438, 13.307], [9.475, 1.37, 5.488], [5.433, 10.312, 6.469], [3.762, 4.354, 9.446], [9.553, 9.052, 9.761], [10.069, 9.496, 13.23], [9.619, 8.668, 8.162], [2.504, 10.096, 6.73], [2.319, 4.42, 5.475], [2.261, 8.677, 5.928], [0.765, 8.012, 5.868], [6.957, 7.148, 9.852], [1.303, 0.606, 6.357], [10.314, 9.224, 5.257], [7.918, 9.982, 11.639], [5.412, 8.695, 6.151], [7.575, 3.194, 5.398], [9.529, 6.879, 17.255], [4.367, 7.474, 13.209], [5.26, 4.005, 9.993], [6.834, 6.994, 11.458], [8.991, 0.004, 10.358], [10.35, 4.099, 9.65], [4.936, 7.294, 6.894], [4.631, 10.288, 14.649], [1.082, 4.023, 10.728], [6.409, 2.52, 7.701], [6.594, 1.3, 8.762], [6.242, 6.45, 7.341], [2.491, 3.52, 10.069], [8.523, 5.543, 8.32], [8.563, 8.988, 12.858], [10.264, 0.127, 6.141], [8.082, 0.867, 9.338], [8.166, 6.081, 17.721], [4.141, 8.778, 14.181], [9.815, 2.571, 14.338], [5.659, 7.923, 12.165], [9.132, 2.937, 5.805], [0.816, 5.0, 5.729], [6.099, 10.469, 7.952], [1.216, 5.6, 11.257], [6.217, 2.586, 6.076], [9.75, 4.507, 8.194], [6.35, 2.369, 16.116], [9.269, 3.171, 7.409], [0.504, 5.069, 7.327], [4.152, 6.164, 6.017], [0.719, 6.55, 5.164], [4.056, 9.231, 10.358], [3.755, 4.588, 6.248], [3.48, 0.702, 15.279], [2.544, 9.824, 8.322], [3.454, 4.271, 7.811], [1.965, 7.797, 9.924], [7.463, 6.754, 8.334], [5.209, 3.341, 12.627], [7.594, 3.265, 11.575], [3.888, 0.28, 6.328], [4.923, 3.544, 5.749], [3.177, 8.634, 9.2], [9.679, 10.195, 7.604], [6.36, 7.24, 19.744], [2.613, 2.408, 21.883], [10.388, 2.4, 22.078], [4.017, 7.649, 22.374], [2.646, 0.651, 23.834], [7.897, 0.652, 23.835], [2.664, 3.819, 18.103], [1.28, 9.282, 17.946], [10.381, 5.896, 22.082], [7.891, 4.15, 23.849], [3.853, 9.656, 18.447], [4.148, 4.142, 20.248], [4.563, 4.464, 17.562], [0.196, 6.169, 18.116], [9.264, 4.147, 22.374], [2.641, 4.148, 23.844], [0.207, 0.645, 23.893], [1.705, 3.331, 16.429], [2.605, 5.894, 21.886], [4.399, 7.168, 17.687], [7.855, 5.894, 21.888], [7.898, 6.019, 19.782], [7.864, 2.41, 21.888], [10.388, 9.394, 22.075], [4.886, 0.614, 20.376], [7.316, 4.756, 15.497], [1.355, 2.399, 23.466], [7.894, 7.647, 23.839], [9.39, 4.465, 20.219], [5.453, 7.654, 23.903], [4.81, 5.86, 19.179], [7.16, 3.874, 17.198], [0.777, 0.549, 15.472], [9.088, 3.13, 17.675], [4.017, 4.151, 22.373], [6.606, 2.402, 23.471], [5.134, 9.399, 22.082], [9.33, 8.471, 17.759], [6.719, 2.061, 18.594], [6.55, 4.615, 19.195], [9.302, 7.484, 20.242], [1.215, 3.763, 19.6], [8.768, 0.665, 16.4], [0.203, 7.648, 23.898], [0.799, 5.788, 20.002], [5.457, 0.651, 23.896], [9.269, 7.645, 22.371], [5.45, 4.15, 23.902], [10.374, 2.189, 16.22], [4.023, 0.652, 22.37], [2.642, 7.647, 23.841], [6.601, 5.9, 23.474], [5.138, 2.403, 22.081], [5.158, 2.446, 19.713], [5.131, 5.902, 22.087], [2.752, 7.976, 18.604], [2.612, 9.398, 21.885], [10.309, 9.153, 19.427], [5.388, 9.248, 19.719], [9.732, 7.075, 15.682], [1.354, 9.395, 23.466], [8.251, 7.475, 12.207], [7.864, 9.398, 21.886], [10.081, 2.508, 19.431], [0.2, 4.146, 23.9], [9.274, 0.647, 22.368], [6.604, 9.399, 23.468], [9.718, 0.563, 20.11], [1.26, 7.827, 20.051], [1.35, 5.894, 23.47], [3.995, 7.677, 20.235], [6.915, 0.65, 17.096], [6.772, 9.704, 18.457], [2.518, 0.538, 17.219], [3.042, 7.192, 12.321], [9.127, 4.928, 13.212], [7.859, 9.094, 14.297], [4.218, 3.849, 14.772], [5.773, 10.096, 15.812], [6.556, 5.491, 11.848], [9.792, 9.368, 15.547], [4.773, 6.276, 14.151], [2.604, 5.812, 18.922], [3.579, 5.83, 10.112], [0.483, 1.255, 12.979], [3.61, 2.085, 18.458], [0.705, 1.591, 18.109], [5.528, 10.254, 11.311], [6.348, 7.369, 15.894], [7.273, 1.896, 13.679]]}, "structure_after_r2SCAN": {"cell_angstrom": [10.5, 10.5, 29.0], "elements": "O Si O O Si O O O O O O O Si Si O O Si Si O O Si O O O O O O Si Si O Si Si O Si Si Si O Si O O O Si Si O O O O O Si Si O O Si Si O O O O O O Si O O O O Si O O O O Si O O O O Hf O O Hf O O O O O O O Hf O O O O O O Hf O O O O Hf O O O Hf Hf O O Hf Hf O O O O O O O O Hf O Hf O Hf Hf O Hf O Hf O Hf O Hf Hf O Hf O O Hf O Hf Hf O O Hf O Hf O Dy O Ba O Ba O O Dy O O O Dy O O Dy Ba Ba", "tags": "111010100010011100000100100111111011000101011111000100100001010010110010122222112211112221212122112212111122211111121222122221212111212122211211111111111111111111", "positions_angstrom": [[0.846, 3.04, 12.031], [2.27, 6.521, 10.802], [10.047, 0.76, 11.101], [10.174, 3.996, 5.097], [6.082, 3.777, 11.271], [6.128, 1.006, 5.574], [5.67, 1.38, 10.053], [4.032, 7.667, 8.198], [0.287, 7.834, 7.412], [8.171, 8.088, 7.762], [5.099, 0.191, 13.004], [9.475, 1.37, 5.488], [5.433, 10.312, 6.469], [3.725, 4.303, 9.418], [9.559, 8.998, 9.755], [9.993, 9.234, 13.072], [9.619, 8.668, 8.162], [2.504, 10.096, 6.73], [2.319, 4.42, 5.475], [2.261, 8.677, 5.928], [0.765, 8.012, 5.868], [6.87, 7.138, 9.816], [1.303, 0.606, 6.357], [10.314, 9.224, 5.257], [7.856, 9.846, 11.534], [5.412, 8.695, 6.151], [7.575, 3.194, 5.398], [9.17, 6.484, 16.816], [4.12, 7.34, 13.023], [5.241, 3.962, 9.852], [6.693, 6.858, 11.4], [8.957, -0.068, 10.333], [10.312, 3.985, 9.628], [4.936, 7.294, 6.894], [4.391, 10.142, 14.335], [1.059, 3.873, 10.686], [6.409, 2.52, 7.701], [6.594, 1.3, 8.762], [6.242, 6.45, 7.341], [2.472, 3.429, 10.004], [8.523, 5.543, 8.32], [8.465, 8.828, 12.743], [10.264, 0.127, 6.141], [8.06, 0.812, 9.322], [7.796, 5.706, 17.291], [3.861, 8.625, 13.989], [9.642, 2.315, 14.067], [5.475, 7.758, 12.051], [9.132, 2.937, 5.805], [0.816, 5.0, 5.729], [6.099, 10.469, 7.952], [1.111, 5.462, 11.179], [6.217, 2.586, 6.076], [9.75, 4.507, 8.194], [6.15, 2.017, 15.748], [9.269, 3.171, 7.409], [0.504, 5.069, 7.327], [4.152, 6.164, 6.017], [0.719, 6.55, 5.164], [3.777, 9.128, 10.435], [3.755, 4.588, 6.248], [3.206, 0.611, 14.822], [2.544, 9.824, 8.322], [3.454, 4.271, 7.811], [1.818, 7.63, 9.717], [7.463, 6.754, 8.334], [5.166, 3.148, 12.416], [7.576, 3.194, 11.339], [3.888, 0.28, 6.328], [4.923, 3.544, 5.749], [3.054, 8.553, 9.16], [9.679, 10.195, 7.604], [5.965, 6.896, 19.292], [2.147, 2.056, 21.416], [9.921, 2.048, 21.611], [3.551, 7.297, 21.906], [2.179, 0.299, 23.367], [7.43, 0.3, 23.367], [2.338, 3.465, 17.778], [0.851, 8.937, 17.375], [9.915, 5.544, 21.615], [7.425, 3.799, 23.382], [3.437, 9.311, 18.025], [3.727, 3.781, 19.787], [4.232, 4.138, 17.145], [-0.181, 5.784, 17.696], [8.798, 3.795, 21.906], [2.175, 3.796, 23.376], [-0.26, 0.293, 23.426], [1.415, 3.042, 16.085], [2.138, 5.542, 21.419], [4.033, 6.845, 17.249], [7.388, 5.542, 21.421], [7.494, 5.667, 19.333], [7.397, 2.058, 21.42], [9.921, 9.043, 21.607], [4.525, 0.275, 19.929], [7.058, 4.416, 15.096], [0.888, 2.047, 22.998], [7.427, 7.295, 23.372], [8.973, 4.113, 19.788], [4.986, 7.302, 23.436], [4.417, 5.534, 18.748], [6.832, 3.572, 16.788], [0.587, 0.321, 15.178], [8.79, 2.84, 17.319], [3.551, 3.799, 21.906], [6.139, 2.05, 23.003], [4.667, 9.047, 21.614], [8.92, 8.062, 17.334], [6.458, 1.718, 18.247], [6.155, 4.253, 18.83], [8.908, 7.131, 19.792], [0.843, 3.472, 19.244], [8.623, 0.327, 16.199], [-0.264, 7.296, 23.431], [0.41, 5.461, 19.585], [4.991, 0.299, 23.428], [8.803, 7.293, 21.903], [4.984, 3.799, 23.435], [10.104, 1.92, 15.939], [3.556, 0.3, 21.902], [2.175, 7.295, 23.373], [6.135, 5.548, 23.006], [4.672, 2.051, 21.613], [4.863, 2.118, 19.309], [4.664, 5.55, 21.62], [2.349, 7.627, 18.094], [2.145, 9.046, 21.418], [9.902, 8.799, 18.965], [4.981, 8.902, 19.283], [9.446, 6.688, 15.26], [0.887, 9.043, 22.998], [8.101, 7.324, 12.138], [7.397, 9.046, 21.419], [9.735, 2.176, 19.064], [-0.267, 3.794, 23.432], [8.808, 0.295, 21.901], [6.137, 9.047, 23.0], [9.301, 0.203, 19.655], [0.866, 7.521, 19.551], [0.883, 5.543, 23.002], [3.576, 7.337, 19.778], [6.718, 0.339, 16.773], [6.404, 9.346, 18.064], [2.242, 0.254, 16.792], [2.758, 7.175, 12.187], [9.051, 4.772, 13.039], [7.729, 8.992, 14.159], [3.914, 3.627, 14.416], [5.433, 9.889, 15.559], [6.456, 5.352, 11.756], [9.717, 9.069, 15.355], [4.49, 6.096, 13.916], [2.227, 5.486, 18.477], [3.521, 5.756, 10.125], [0.54, 1.048, 12.908], [3.356, 1.746, 18.023], [0.481, 1.305, 17.814], [5.488, 10.041, 11.046], [6.091, 7.209, 15.597], [7.171, 1.681, 13.343]]}, "notes_on_the_results": {"known_limit": "Where our DFT code holds a lanthanide's 4f shell in the core, it uses pslibrary's PAW files with an added f projector. That projector was set by agreement with VASP, so a repeat in VASP isn't wholly independent. "}, "run_times": ["melt and quench of 2 cells with the learned potential PET-MAD, 64 runs (162 atoms): 2,044 to 5,319 s each on 4 vCPUs (AMD EPYC, Intel Xeon).", "r²SCAN relaxation in our DFT code, 128 runs (162 atoms): 120 to 1,355 s each on 16 vCPUs (AMD EPYC, Intel Xeon).", "HSE06 single point in our DFT code, 4 runs (162 atoms): 487 to 841 s each on 16 vCPUs (AMD EPYC)."]}